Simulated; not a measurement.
{"material": "amorphous SiO₂/largely crystalline HfO₂ with an oxide layer of 50% Ag and 50% Y, at 10.9×10¹⁴ cations/cm²", "family": "thinner and thicker dipole layers between amorphous silica and largely crystalline hafnia", "design": {"dopant": "Ag", "codopant": "Y", "share": 50, "cations": 12}, "added_cations_1e14_per_cm2": {"Ag": 5.44, "Y": 5.44}, "method": "Learned potentials made this structure. NEP89 quenched the two films, and PET-MAD relaxed them, and then, with every mass set to 25 u, melted the middle of the stack at 5000 K, held it at 3200 K for 4.5 ps, cooled it to 1400 K in 9 ps and then to 100 K, and relaxed it. r²SCAN at 500 eV (PAW, Γ point, dipole correction) then relaxed it for up to 12 steps, towards 0.12 eV/Å. Atoms tagged 0 stayed where the potentials put them, and those tagged 2 moved as one body. The undoped stacks' and crystalline oxides' values were calculated beforehand in the DFT code, with the same PAW files. A threshold shift is the vacuum step of a blank, which is the same stack with a layer of HfO₂, less this stack's. The blank's layer has as many cations as this one. What HSE06 adds to the blank is taken from a blank with eight. No cell was tested for whether bonds still join the silica to the hafnia.", "check_against_measurements": "At this dose the method failed its check. With La, Al and Y, mean shifts from the blank were 0.37 V off, where predicting no shift gives 0.29, though the three came out in the measured order. From the stack with no layer, which wasn't the check's zero, they were 0.20 V off. The measured values were interpolated or scaled from other doses, and the other elements and quantities are unchecked at this one. No measured shift was compared for Ag. Measured with Y alone, in other stacks: −0.14 V for 0.1 nm of its oxide, and −0.22 V for 0.7 nm (Zheng et al., IEEE Transactions on Electron Devices, 2022).", "limits": "There is no silicon channel, gate metal or fixed charge, and the layer was put at the interface by hand. The potentials have no explicit long-range electrostatics. PET-MAD's energies favour large dipoles more than r²SCAN's do, so it probably exaggerates differences between layers. The slab's free faces can set its gap. The melt's height is fixed by an assumed volume for each oxide, which the added thickness mostly repeats.", "note": "This is one small glass. Its step scatters from glass to glass by 0.6 to 1.2 V, depending on the layer, so only the mean of many is a prediction. A state's shares are as the DFT code divides it among the atoms, and another division would give other shares.", "zero_of_the_shifts": "The blank only adds HfO₂ to HfO₂, which should shift nothing, yet its vacuum step lies 0.41 ± 0.05 V from that of the stack with no layer, for an unknown cause. So the zero of these shifts is unsure by about that much, and those from the blank were mostly more negative than the measured ones.", "threshold_shift_of_all_cells_V": {"mean": -1.019, "standard_error": 0.088, "cells": 117, "mean_from_the_stack_with_no_layer": -0.579}, "r2SCAN": {"vacuum_step_hafnia_less_silica_eV": -1.017, "slab_gap_eV": 1.896, "highest_filled_state_shares": {"O": 0.33, "Si": 0.0, "Hf": 0.01, "Ag": 0.64, "Y": 0.02}, "lowest_empty_state_shares": {"O": 0.32, "Si": 0.01, "Hf": 0.01, "Ag": 0.64, "Y": 0.02}, "threshold_shift_V": -0.068, "largest_force_left_eV_per_angstrom": 0.118, "dopants": {"Ag": {"effective_coordination_number": 2.33, "oxygen_bond_angstrom": 2.228, "share_of_its_oxygens_on_Si": 0.45, "share_of_its_oxygens_on_Hf": 0.55}, "Y": {"effective_coordination_number": 4.64, "oxygen_bond_angstrom": 2.21, "share_of_its_oxygens_on_Si": 0.57, "share_of_its_oxygens_on_Hf": 0.33}}, "Si_O_Si_bridges": 42, "oxygens_on_one_Si": 12, "O_O_bonds": 0}, "structure_from_the_learned_potentials": {"cell_angstrom": [10.5, 10.5, 30.0], "elements": "O O O Si O O Si O O Si Si Si O O Si Si O Si O Si O Si Si Si O O Si O Si O O O Si Si O O Si O O Si O O Si O O O O O O O O O O Si O Si Si O O Si O O O O O O O O Si O O O O O O O Hf Hf Hf Hf Hf Hf O Hf O Hf O O O O Hf O Hf O O O Hf O O Hf O O O O O O Hf Hf O O O O Hf Hf O O O O O O O O O O Hf O O O O O Hf Hf Hf Hf O Hf O Hf O O O O O Hf Ag Y O O Ag O O Ag Ag O Y Y Y O Ag O O Ag Y O O O Y O", "tags": "100100001000001110111101111100100010100001000010111100110001100001110101211222212111111212221122221122111111212121212111212221212211222212121221111111111111111111111111", "positions_angstrom": [[3.298, 1.92, 12.607], [1.394, 6.51, 7.417], [8.62, 4.161, 5.159], [0.417, 6.366, 11.044], [8.257, 10.079, 8.699], [5.277, 7.773, 5.631], [3.845, 8.242, 6.199], [9.301, 0.424, 6.598], [5.475, 8.08, 10.282], [4.896, 7.31, 8.91], [1.675, 0.043, 8.785], [8.517, 4.153, 8.287], [9.757, 8.275, 7.331], [2.667, 0.768, 7.748], [8.581, 10.051, 10.304], [7.053, 2.244, 11.002], [5.745, 2.136, 11.936], [6.628, 7.547, 6.485], [4.097, 6.068, 9.612], [0.958, 0.052, 11.602], [4.079, 2.132, 9.936], [6.657, 7.84, 11.398], [4.367, 3.67, 6.202], [10.26, 1.354, 13.927], [10.109, 9.963, 10.837], [1.761, 5.473, 10.826], [8.127, 5.065, 11.063], [8.772, 6.162, 14.438], [2.022, 5.938, 6.034], [6.277, 7.185, 8.052], [8.011, 8.629, 10.858], [3.202, 4.806, 6.068], [3.911, 0.792, 6.737], [8.727, 9.536, 7.249], [6.56, 2.583, 9.482], [3.847, 7.892, 7.803], [1.276, 5.71, 16.404], [3.892, 2.138, 5.779], [4.679, 3.568, 7.791], [0.535, 7.675, 8.137], [0.061, 2.708, 6.328], [7.841, 3.558, 11.571], [7.195, 4.681, 5.83], [7.486, 8.92, 6.417], [1.434, 8.998, 8.381], [0.747, 5.16, 5.317], [3.882, 8.72, 14.914], [3.81, 9.864, 5.956], [0.09, 7.119, 9.638], [7.895, 0.868, 10.988], [6.648, 8.332, 12.92], [2.018, 0.213, 10.357], [7.202, 4.192, 7.368], [10.064, 4.243, 5.979], [7.124, 6.235, 11.501], [3.4, 5.654, 11.052], [5.148, 2.332, 8.72], [7.341, 6.294, 5.768], [0.371, 0.977, 8.584], [4.225, 2.602, 11.499], [0.424, 1.376, 12.411], [2.702, 7.331, 5.445], [9.688, 4.899, 7.43], [8.979, 2.593, 8.404], [5.714, 4.137, 5.352], [9.434, 2.744, 14.128], [4.019, 4.214, 11.498], [8.184, 5.104, 9.488], [9.943, 1.676, 7.452], [3.557, 6.702, 12.236], [5.21, 1.019, 7.733], [1.628, 9.599, 12.686], [9.944, 0.863, 24.841], [1.158, 1.597, 19.256], [7.851, 1.54, 19.753], [1.195, 3.256, 22.825], [2.948, 4.673, 23.306], [1.195, 2.011, 24.413], [8.201, 7.255, 24.416], [10.007, 5.697, 19.398], [6.447, 4.674, 23.305], [8.294, 3.21, 20.721], [4.593, 9.611, 19.115], [8.219, 8.244, 20.606], [9.937, 9.66, 21.149], [2.982, 0.488, 19.513], [6.493, 7.076, 20.714], [8.206, 8.505, 22.833], [6.436, 4.129, 21.122], [1.197, 5.784, 23.026], [9.948, 9.92, 23.319], [1.198, 8.505, 22.832], [1.188, 3.045, 20.716], [2.953, 7.155, 20.914], [9.951, 8.552, 24.795], [2.946, 8.554, 24.789], [8.196, 2.009, 24.411], [2.945, 3.306, 24.781], [1.22, 9.623, 19.14], [6.38, 5.697, 19.143], [9.946, 3.304, 24.786], [4.696, 0.535, 23.022], [9.93, 7.138, 20.904], [8.28, 9.599, 19.041], [6.465, 9.634, 21.073], [4.616, 6.908, 19.062], [4.688, 8.247, 20.646], [2.956, 5.733, 19.317], [4.698, 5.788, 23.018], [1.128, 4.23, 19.084], [6.444, 3.305, 24.777], [6.596, 0.528, 17.195], [2.944, 9.922, 23.315], [6.431, 0.199, 19.179], [2.951, 6.111, 24.834], [4.683, 4.398, 19.13], [8.198, 0.532, 23.026], [9.982, 4.473, 21.139], [8.423, 8.565, 15.743], [2.923, 1.932, 20.949], [2.946, 0.865, 24.837], [1.261, 7.028, 15.435], [1.194, 0.533, 23.028], [4.694, 3.262, 22.822], [6.446, 9.923, 23.314], [5.004, 1.585, 19.625], [6.448, 6.112, 24.833], [2.934, 9.682, 21.161], [8.202, 3.256, 22.824], [8.199, 5.785, 23.022], [9.856, 0.506, 19.554], [4.578, 3.192, 20.721], [4.695, 2.011, 24.407], [4.699, 7.258, 24.412], [9.947, 6.11, 24.838], [9.948, 4.671, 23.31], [9.954, 1.959, 20.987], [1.198, 7.256, 24.417], [2.928, 1.266, 17.509], [6.449, 8.554, 24.786], [2.911, 4.464, 21.096], [4.697, 8.51, 22.83], [6.444, 0.865, 24.835], [1.212, 8.271, 20.71], [1.282, 8.508, 17.216], [10.092, 4.721, 13.784], [1.155, 4.33, 15.466], [9.8, 1.072, 17.567], [3.33, 10.117, 16.288], [0.389, 7.145, 12.468], [6.389, 6.007, 17.191], [3.934, 0.107, 13.653], [4.966, 7.4, 16.25], [8.229, 4.432, 19.138], [8.75, 8.28, 13.594], [2.371, 7.831, 13.596], [1.032, 2.325, 17.083], [2.623, 5.628, 17.277], [4.927, 1.819, 16.757], [8.353, 6.92, 18.902], [9.256, 0.052, 14.093], [2.404, 3.11, 14.11], [8.444, 0.115, 16.224], [9.705, 5.264, 11.492], [1.202, 6.878, 19.176], [10.314, 5.699, 17.216], [8.346, 6.624, 16.57], [0.873, 1.322, 15.129]]}, "structure_after_r2SCAN": {"cell_angstrom": [10.5, 10.5, 30.0], "elements": "O O O Si O O Si O O Si Si Si O O Si Si O Si O Si O Si Si Si O O Si O Si O O O Si Si O O Si O O Si O O Si O O O O O O O O O O Si O Si Si O O Si O O O O O O O O Si O O O O O O O Hf Hf Hf Hf Hf Hf O Hf O Hf O O O O Hf O Hf O O O Hf O O Hf O O O O O O Hf Hf O O O O Hf Hf O O O O O O O O O O Hf O O O O O Hf Hf Hf Hf O Hf O Hf O O O O O Hf Ag Y O O Ag O O Ag Ag O Y Y Y O Ag O O Ag Y O O O Y O", "tags": "100100001000001110111101111100100010100001000010111100110001100001110101211222212111111212221122221122111111212121212111212221212211222212121221111111111111111111111111", "positions_angstrom": [[3.235, 1.916, 12.541], [1.394, 6.51, 7.417], [8.62, 4.161, 5.159], [0.472, 6.259, 10.895], [8.257, 10.079, 8.699], [5.277, 7.773, 5.631], [3.845, 8.242, 6.199], [9.301, 0.424, 6.598], [5.434, 8.103, 10.267], [4.896, 7.31, 8.91], [1.675, 0.043, 8.785], [8.517, 4.153, 8.287], [9.757, 8.275, 7.331], [2.667, 0.768, 7.748], [8.516, 10.074, 10.29], [7.014, 2.269, 11.01], [5.698, 2.122, 11.936], [6.628, 7.547, 6.485], [4.16, 6.005, 9.525], [0.848, 0.174, 11.589], [4.059, 2.099, 9.908], [6.61, 7.86, 11.394], [4.367, 3.67, 6.202], [10.18, 1.819, 13.679], [10.016, 10.005, 10.867], [1.787, 5.349, 10.592], [8.108, 5.086, 11.076], [8.762, 6.725, 14.187], [2.022, 5.938, 6.034], [6.277, 7.185, 8.052], [7.971, 8.649, 10.855], [3.202, 4.806, 6.068], [3.911, 0.792, 6.737], [8.727, 9.536, 7.249], [6.542, 2.602, 9.486], [3.847, 7.892, 7.803], [1.318, 6.036, 16.216], [3.892, 2.138, 5.779], [4.679, 3.568, 7.791], [0.535, 7.675, 8.137], [0.061, 2.708, 6.328], [7.774, 3.586, 11.572], [7.195, 4.681, 5.83], [7.486, 8.92, 6.417], [1.434, 8.998, 8.381], [0.747, 5.16, 5.317], [3.851, 8.914, 14.729], [3.81, 9.864, 5.956], [0.053, 7.089, 9.579], [7.809, 0.867, 10.976], [6.548, 8.492, 12.86], [1.968, 0.169, 10.378], [7.202, 4.192, 7.368], [10.064, 4.243, 5.979], [7.088, 6.266, 11.49], [3.397, 5.604, 10.926], [5.148, 2.332, 8.72], [7.341, 6.294, 5.768], [0.371, 0.977, 8.584], [4.191, 2.593, 11.458], [0.361, 1.609, 12.183], [2.702, 7.331, 5.445], [9.688, 4.899, 7.43], [8.979, 2.593, 8.404], [5.714, 4.137, 5.352], [9.673, 3.344, 13.819], [4.035, 4.203, 11.45], [8.158, 5.09, 9.492], [9.943, 1.676, 7.452], [3.529, 6.714, 12.051], [5.21, 1.019, 7.733], [1.274, 9.722, 12.789], [9.885, 1.448, 24.544], [1.129, 2.188, 18.968], [7.737, 2.116, 19.512], [1.136, 3.842, 22.528], [2.888, 5.259, 23.009], [1.136, 2.596, 24.116], [8.142, 7.841, 24.119], [9.965, 6.279, 19.139], [6.388, 5.26, 23.008], [8.243, 3.78, 20.427], [4.535, 10.16, 18.837], [8.16, 8.831, 20.306], [9.848, 10.24, 20.873], [2.942, 1.055, 19.248], [6.467, 7.645, 20.469], [8.147, 9.09, 22.536], [6.381, 4.734, 20.793], [1.137, 6.369, 22.728], [9.888, 10.505, 23.022], [1.139, 9.091, 22.536], [1.147, 3.638, 20.423], [2.892, 7.748, 20.623], [9.892, 9.137, 24.498], [2.887, 9.139, 24.492], [8.137, 2.594, 24.114], [2.885, 3.892, 24.484], [1.09, 10.224, 18.88], [6.33, 6.217, 18.934], [9.886, 3.89, 24.489], [4.636, 1.121, 22.725], [9.87, 7.72, 20.625], [8.211, 10.19, 18.726], [6.403, 10.211, 20.772], [4.618, 7.461, 18.822], [4.658, 8.818, 20.367], [2.913, 6.326, 19.084], [4.639, 6.373, 22.721], [1.144, 4.877, 18.837], [6.385, 3.89, 24.48], [6.456, 1.085, 16.888], [2.885, 10.507, 23.018], [6.342, 0.783, 18.872], [2.892, 6.696, 24.537], [4.59, 4.964, 18.861], [8.139, 1.117, 22.73], [9.937, 5.056, 20.851], [8.53, 9.048, 15.573], [2.865, 2.518, 20.677], [2.887, 1.451, 24.54], [1.205, 7.018, 14.914], [1.135, 1.119, 22.731], [4.634, 3.847, 22.525], [6.387, 10.508, 23.017], [4.905, 2.147, 19.321], [6.389, 6.697, 24.536], [2.869, 10.26, 20.869], [8.143, 3.842, 22.528], [8.14, 6.37, 22.725], [9.807, 1.078, 19.281], [4.513, 3.754, 20.429], [4.636, 2.597, 24.11], [4.64, 7.843, 24.115], [9.888, 6.695, 24.541], [9.889, 5.256, 23.013], [9.902, 2.552, 20.674], [1.139, 7.842, 24.12], [2.889, 1.558, 17.195], [6.39, 9.139, 24.489], [2.868, 5.045, 20.836], [4.638, 9.095, 22.533], [6.385, 1.45, 24.538], [1.14, 8.872, 20.42], [1.074, 8.878, 16.924], [10.304, 5.402, 13.748], [1.292, 4.529, 15.519], [9.66, 1.674, 17.332], [3.264, 10.313, 16.101], [0.638, 7.054, 12.275], [6.381, 6.365, 16.956], [4.195, 0.264, 13.573], [4.982, 7.609, 15.955], [8.222, 4.998, 18.849], [8.697, 8.803, 13.424], [2.422, 8.007, 13.348], [1.009, 2.651, 16.776], [2.65, 6.335, 17.036], [4.738, 2.142, 15.996], [8.301, 7.494, 18.617], [8.983, 0.686, 13.88], [2.537, 3.136, 14.146], [8.355, 0.604, 16.044], [9.695, 5.308, 11.445], [1.139, 7.499, 18.88], [10.313, 6.202, 16.935], [8.293, 7.067, 16.317], [0.764, 1.585, 14.889]]}, "run_times": ["melt and quench of 2 cells with the learned potential PET-MAD, 64 runs (168 atoms): 2,908 to 5,626 s each on 4 vCPUs (AMD EPYC, Intel Xeon).", "r²SCAN relaxation, 120 runs (168 atoms): 112 to 866 s each on 16 vCPUs (AMD EPYC, Intel Xeon).", "HSE06 single point, 4 runs (168 atoms): 666 to 1,757 s each on 16 vCPUs (AMD EPYC, Intel Xeon)."]}